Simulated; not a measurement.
{"formula": "TiCrB4", "space_group": "P6/mmm", "property": "orbital make-up of the electronic states", "method": {"name": "r²SCAN, with Löwdin's projections of the states", "program": "our DFT code", "known_error": "In our tests on 61 crystals, our DFT code and VASP agreed within 0.05 eV on a centre and 1 point on a share nine times in ten, but another choice of orbitals often changes a share by 10 to 60% of itself, and typically moves a centre by 0.1 eV, or by 0.3 for an early metal's d and 0.7 for a metal's p."}, "notes": ["Our DFT code projects the states on free atoms' orbitals, made orthogonal by Löwdin's method, and our own script averages over energy, so counts and shares are approximate.", "A shell's centre is the mean energy of the middle 80% of its filled states, over all its element's atoms, and its marks are the means around their 10% and 90% points. Its count includes its share of the bonds, so a formally empty shell has one too.", "Energies are from the Fermi level, and states are counted down to −17 eV. A shell may have gaps between its marks, so its centre is a mean and needn't be a level. Weight in a distant band can pull a mark far out, and the centre too.", "Densities of states are of both spins, and are converged to about 5%, except beside narrow peaks and in dips. Those at the Fermi level are averaged over about 0.1 eV, so beside a steep edge they take in its tail.", "The rest of the states lies in shells that aren't named, such as most elements' outer s, or in no orbital, as between the atoms. Most metals' empty p shells aren't projected on, so their neighbours' counts and shares take in part of that weight.", "The remaining notes are on the crystal's structure and ground state.", "r²SCAN puts the magnetic metals Cr, Fe and Co too low in energy beside many of their compounds, so one that has been made can seem unstable, most of all where that element is among its competing phases.", "r²SCAN can give a metal moments that are too large, or that the real one lacks, and can choose the wrong order."], "values": {"filled_shells": {"Ti 3d": {"electrons_per_atom": 2.9, "centre_eV": -3.29, "lower_mark_eV": -8.2, "upper_mark_eV": -0.8}, "Cr 3d": {"electrons_per_atom": 5.0, "centre_eV": -2.64, "lower_mark_eV": -7.2, "upper_mark_eV": -0.3}, "B 2p": {"electrons_per_atom": 2.6, "centre_eV": -5.49, "lower_mark_eV": -10.3, "upper_mark_eV": -2.5}}, "states_at_the_fermi_level_per_eV_per_atom": 0.29, "mean_states_per_eV_per_atom_in_ranges_from_the_fermi_level": {"−1.5 to 0 eV": 0.33, "−0.3 to 0 eV": 0.36, "0 to 0.3 eV": 0.26, "0 to 1.5 eV": 0.28}, "shares_at_the_fermi_level_percent": {"Cr 3d": 55, "Ti 3d": 23, "B 2p": 20, "the rest": 2}, "states_at_the_fermi_level_per_eV_per_atom_of_its_element": {"Ti 3d": 0.4, "Cr 3d": 0.94, "B 2p": 0.086}}, "structure": {"cell": {"a": 3.019, "c": 6.207}, "sites": [["Ti", "1a", 0, 0, 0], ["Cr", "1b", 0, 0, 0.5], ["B", "4h", "1/3", "2/3", 0.2587]], "relaxed_in": "r²SCAN", "starting_structure": "a calculated one from the Materials Project"}, "ground_state": {"method": "r²SCAN", "program": "our DFT code", "energy_above_hull_meV_per_atom": 14, "magnetic_order": "ferromagnetic"}, "notes_on_the_results": {"notes": ["Within 1.5 eV of the Fermi level the density of states, per eV and atom and averaged over about 0.1 eV, is highest (0.52) at −0.35 eV. It stays above half of that from −1.18 to +0.18 eV. Within 1.5 eV of the Fermi level it is lowest (0.19) at the lower end of that range."]}, "run_times": {"this_property": ["Our DFT code, r²SCAN single point with density of states (6 atoms, 1,176 k-points, 6,875-point k-mesh for the density of states, spin-polarised): 12 s on 16 vCPUs (AMD EPYC)."]}}